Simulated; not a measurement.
{"series": "Core levels after adsorption of BuSH on Ru(0001)", "what_changes": "how the surface is ended", "about": "These values are gathered from the members' own records, and the series may have further members that aren't given here. A pair of members is compared in the methods that have both. The methods disagree on it if two put it in opposite orders, each by more than any stated margin, and it's otherwise too close to tell if one is within that margin. Signs are counted likewise. A percentage is null where the mean size is within the margin. Agreement between methods doesn't show that they're right.", "quantities": [{"quantity": "S 2p3/2 binding energy from the Fermi level, in eV", "methods_and_checks": ["Plane-wave PAW DFT in VASP 6.6.1, as the difference of total energies with and without a core hole, corrected on a surface for the hole's periodic images. Each functional takes the same structure, which r²SCAN+rVV10 in our DFT code relaxed, mostly from a learned potential's proposal. Each element's binding energies are tied to one measured line, so the functionals' agreement on their size shows little, and it's their changes between members that test them. The runs have a frozen core, and on our test molecules r²SCAN's 2p shifts of Al, Si, P and S were on average 6 to 7% larger than all-electron PySCF's, by up to 0.6 eV, and some metals' were off by as large a share or more. A small shift whose initial- and final-state parts nearly cancel can be off by a larger one. A member with unlike atoms of an element gives the sort that its note names. Unless the quantity names an element, that atom can be of another element from one member to the next, as the one that binds comes first. Outside metals each face has its own zero, its vacuum level, so a change of binding energy between faces includes that of their potentials, and spectra wouldn't show it as it stands. Members can differ in their site and coverage, and their own records have the known errors."], "members": [{"member": "bare Ru(0001)", "note": "2p3/2 of S in BuSH, bonded to H and C, and to 2 Ru of the surface; its sort is unchecked against measurements", "r²SCAN": 164.01, "RPBE": 163.99, "PBEsol": 163.98}, {"member": "Ru(0001), with a quarter layer of O in hcp hollows (2×2)", "note": "2p3/2 of S in BuSH, bonded to H and C, and to Ru of the surface; its sort is unchecked against measurements", "r²SCAN": 163.32, "RPBE": 163.34, "PBEsol": 163.31}], "agreement": {"margin": 0.1, "all methods": {"on_each_member's_sign": {"agree": 2, "disagree": 0}, "on_each_pair's_order": {"agree": 1, "disagree": 0}}, "RPBE against r²SCAN": {"on_each_member's_sign": {"agree": 2, "disagree": 0}, "on_each_pair's_order": {"agree": 1, "disagree": 0}, "mean_difference": 0.0, "mean_absolute_difference_as_percent_of_the_mean_size": 0.0, "mean_absolute_difference_in_changes_between_members_as_percent_of_their_mean_size": 5.8}, "PBEsol against r²SCAN": {"on_each_member's_sign": {"agree": 2, "disagree": 0}, "on_each_pair's_order": {"agree": 1, "disagree": 0}, "mean_difference": -0.02, "mean_absolute_difference_as_percent_of_the_mean_size": 0.0, "mean_absolute_difference_in_changes_between_members_as_percent_of_their_mean_size": 2.9}}}, {"quantity": "shift from free BuSH's S bonded to H and C, in eV", "methods_and_checks": ["Plane-wave PAW DFT in VASP 6.6.1, as the difference of total energies with and without a core hole, corrected on a surface for the hole's periodic images. Each functional takes the same structure, which r²SCAN+rVV10 in our DFT code relaxed, mostly from a learned potential's proposal. Each element's binding energies are tied to one measured line, so the functionals' agreement on their size shows little, and it's their changes between members that test them. The runs have a frozen core, and on our test molecules r²SCAN's 2p shifts of Al, Si, P and S were on average 6 to 7% larger than all-electron PySCF's, by up to 0.6 eV, and some metals' were off by as large a share or more. A small shift whose initial- and final-state parts nearly cancel can be off by a larger one. A member with unlike atoms of an element gives the sort that its note names. Unless the quantity names an element, that atom can be of another element from one member to the next, as the one that binds comes first. Outside metals each face has its own zero, its vacuum level, so a change of binding energy between faces includes that of their potentials, and spectra wouldn't show it as it stands. Members can differ in their site and coverage, and their own records have the known errors."], "members": [{"member": "bare Ru(0001)", "note": "2p3/2 of S in BuSH, bonded to H and C, and to 2 Ru of the surface; counted from free BuSH's S bonded to H and C; its sort is unchecked against measurements", "r²SCAN": 0.02, "RPBE": -0.16, "PBEsol": 0.07}, {"member": "Ru(0001), with a quarter layer of O in hcp hollows (2×2)", "note": "2p3/2 of S in BuSH, bonded to H and C, and to Ru of the surface; counted from free BuSH's S bonded to H and C; its sort is unchecked against measurements", "r²SCAN": -0.51, "RPBE": -0.66, "PBEsol": -0.47}], "agreement": {"margin": 0.1, "all methods": {"on_each_member's_sign": {"agree": 1, "disagree": 0, "too_close_to_tell": 1}, "on_each_pair's_order": {"agree": 1, "disagree": 0}}, "RPBE against r²SCAN": {"on_each_member's_sign": {"agree": 1, "disagree": 0, "too_close_to_tell": 1}, "on_each_pair's_order": {"agree": 1, "disagree": 0}, "mean_difference": -0.165, "mean_absolute_difference_as_percent_of_the_mean_size": 62.3, "mean_absolute_difference_in_changes_between_members_as_percent_of_their_mean_size": 5.7}, "PBEsol against r²SCAN": {"on_each_member's_sign": {"agree": 1, "disagree": 0, "too_close_to_tell": 1}, "on_each_pair's_order": {"agree": 1, "disagree": 0}, "mean_difference": 0.045, "mean_absolute_difference_as_percent_of_the_mean_size": 17.0, "mean_absolute_difference_in_changes_between_members_as_percent_of_their_mean_size": 1.9}}}, {"quantity": "C 1s binding energy from the Fermi level, in eV", "methods_and_checks": ["Plane-wave PAW DFT in VASP 6.6.1, as the difference of total energies with and without a core hole, corrected on a surface for the hole's periodic images. Each functional takes the same structure, which r²SCAN+rVV10 in our DFT code relaxed, mostly from a learned potential's proposal. Each element's binding energies are tied to one measured line, so the functionals' agreement on their size shows little, and it's their changes between members that test them. The runs have a frozen core, and on our test molecules r²SCAN's 2p shifts of Al, Si, P and S were on average 6 to 7% larger than all-electron PySCF's, by up to 0.6 eV, and some metals' were off by as large a share or more. A small shift whose initial- and final-state parts nearly cancel can be off by a larger one. A member with unlike atoms of an element gives the sort that its note names. Unless the quantity names an element, that atom can be of another element from one member to the next, as the one that binds comes first. Outside metals each face has its own zero, its vacuum level, so a change of binding energy between faces includes that of their potentials, and spectra wouldn't show it as it stands. Members can differ in their site and coverage, and their own records have the known errors."], "members": [{"member": "bare Ru(0001)", "note": "1s of C in BuSH, bonded to 2 H, C and S; its sort is unchecked against measurements", "r²SCAN": 284.94, "RPBE": 284.91, "PBEsol": 284.9}, {"member": "Ru(0001), with a quarter layer of O in hcp hollows (2×2)", "note": "1s of C in BuSH, bonded to 2 H, C and S; its sort is unchecked against measurements", "r²SCAN": 284.89, "RPBE": 284.89, "PBEsol": 284.87}], "agreement": {"margin": 0.1, "all methods": {"on_each_member's_sign": {"agree": 2, "disagree": 0}, "on_each_pair's_order": {"agree": 0, "disagree": 0, "too_close_to_tell": 1}}, "RPBE against r²SCAN": {"on_each_member's_sign": {"agree": 2, "disagree": 0}, "on_each_pair's_order": {"agree": 0, "disagree": 0, "too_close_to_tell": 1}, "mean_difference": -0.015, "mean_absolute_difference_as_percent_of_the_mean_size": 0.0, "mean_absolute_difference_in_changes_between_members_as_percent_of_their_mean_size": null}, "PBEsol against r²SCAN": {"on_each_member's_sign": {"agree": 2, "disagree": 0}, "on_each_pair's_order": {"agree": 0, "disagree": 0, "too_close_to_tell": 1}, "mean_difference": -0.03, "mean_absolute_difference_as_percent_of_the_mean_size": 0.0, "mean_absolute_difference_in_changes_between_members_as_percent_of_their_mean_size": null}}}, {"quantity": "shift from free BuSH's C bonded to 2 H, C and S, in eV", "methods_and_checks": ["Plane-wave PAW DFT in VASP 6.6.1, as the difference of total energies with and without a core hole, corrected on a surface for the hole's periodic images. Each functional takes the same structure, which r²SCAN+rVV10 in our DFT code relaxed, mostly from a learned potential's proposal. Each element's binding energies are tied to one measured line, so the functionals' agreement on their size shows little, and it's their changes between members that test them. The runs have a frozen core, and on our test molecules r²SCAN's 2p shifts of Al, Si, P and S were on average 6 to 7% larger than all-electron PySCF's, by up to 0.6 eV, and some metals' were off by as large a share or more. A small shift whose initial- and final-state parts nearly cancel can be off by a larger one. A member with unlike atoms of an element gives the sort that its note names. Unless the quantity names an element, that atom can be of another element from one member to the next, as the one that binds comes first. Outside metals each face has its own zero, its vacuum level, so a change of binding energy between faces includes that of their potentials, and spectra wouldn't show it as it stands. Members can differ in their site and coverage, and their own records have the known errors."], "members": [{"member": "bare Ru(0001)", "note": "1s of C in BuSH, bonded to 2 H, C and S; counted from free BuSH's C bonded to 2 H, C and S; its sort is unchecked against measurements", "r²SCAN": -1.3, "RPBE": -1.43, "PBEsol": -1.25}, {"member": "Ru(0001), with a quarter layer of O in hcp hollows (2×2)", "note": "1s of C in BuSH, bonded to 2 H, C and S; counted from free BuSH's C bonded to 2 H, C and S; its sort is unchecked against measurements", "r²SCAN": -1.18, "RPBE": -1.3, "PBEsol": -1.15}], "agreement": {"margin": 0.1, "all methods": {"on_each_member's_sign": {"agree": 2, "disagree": 0}, "on_each_pair's_order": {"agree": 0, "disagree": 0, "too_close_to_tell": 1}}, "RPBE against r²SCAN": {"on_each_member's_sign": {"agree": 2, "disagree": 0}, "on_each_pair's_order": {"agree": 1, "disagree": 0}, "mean_difference": -0.125, "mean_absolute_difference_as_percent_of_the_mean_size": 10.1, "mean_absolute_difference_in_changes_between_members_as_percent_of_their_mean_size": 8.3}, "PBEsol against r²SCAN": {"on_each_member's_sign": {"agree": 2, "disagree": 0}, "on_each_pair's_order": {"agree": 0, "disagree": 0, "too_close_to_tell": 1}, "mean_difference": 0.04, "mean_absolute_difference_as_percent_of_the_mean_size": 3.2, "mean_absolute_difference_in_changes_between_members_as_percent_of_their_mean_size": 16.7}}}, {"quantity": "shift from free BuSH's C bonded to 2 H and 2 C, in eV", "methods_and_checks": ["Plane-wave PAW DFT in VASP 6.6.1, as the difference of total energies with and without a core hole, corrected on a surface for the hole's periodic images. Each functional takes the same structure, which r²SCAN+rVV10 in our DFT code relaxed, mostly from a learned potential's proposal. Each element's binding energies are tied to one measured line, so the functionals' agreement on their size shows little, and it's their changes between members that test them. The runs have a frozen core, and on our test molecules r²SCAN's 2p shifts of Al, Si, P and S were on average 6 to 7% larger than all-electron PySCF's, by up to 0.6 eV, and some metals' were off by as large a share or more. A small shift whose initial- and final-state parts nearly cancel can be off by a larger one. A member with unlike atoms of an element gives the sort that its note names. Unless the quantity names an element, that atom can be of another element from one member to the next, as the one that binds comes first. Outside metals each face has its own zero, its vacuum level, so a change of binding energy between faces includes that of their potentials, and spectra wouldn't show it as it stands. Members can differ in their site and coverage, and their own records have the known errors."], "members": [{"member": "bare Ru(0001)", "note": "1s of C in BuSH, bonded to 2 H and 2 C; counted from free BuSH's C bonded to 2 H and 2 C (the mean of 2 such atoms, at 290.67 eV in r²SCAN); its own record has a doubt; its sort is unchecked against measurements. With a hole in every cell the work function is under 2 eV, so the species probably draws too many electrons.", "r²SCAN": -0.69, "RPBE": -0.81, "PBEsol": -0.71}, {"member": "Ru(0001), with a quarter layer of O in hcp hollows (2×2)", "note": "1s of C in BuSH, bonded to 2 H and 2 C; counted from free BuSH's C bonded to 2 H and 2 C (the mean of 2 such atoms, at 290.67 eV in r²SCAN); its own record has a doubt; its sort is unchecked against measurements. With a hole in every cell the work function is under 2 eV, so the species probably draws too many electrons.", "r²SCAN": -0.69, "RPBE": -0.78, "PBEsol": -0.7}], "agreement": {"margin": 0.1, "all methods": {"on_each_member's_sign": {"agree": 2, "disagree": 0}, "on_each_pair's_order": {"agree": 0, "disagree": 0, "too_close_to_tell": 1}}, "RPBE against r²SCAN": {"on_each_member's_sign": {"agree": 2, "disagree": 0}, "on_each_pair's_order": {"agree": 0, "disagree": 0, "too_close_to_tell": 1}, "mean_difference": -0.105, "mean_absolute_difference_as_percent_of_the_mean_size": 15.2, "mean_absolute_difference_in_changes_between_members_as_percent_of_their_mean_size": null}, "PBEsol against r²SCAN": {"on_each_member's_sign": {"agree": 2, "disagree": 0}, "on_each_pair's_order": {"agree": 0, "disagree": 0, "too_close_to_tell": 1}, "mean_difference": -0.015, "mean_absolute_difference_as_percent_of_the_mean_size": 2.2, "mean_absolute_difference_in_changes_between_members_as_percent_of_their_mean_size": null}}}, {"quantity": "shift from free BuSH's C bonded to 3 H and C, in eV", "methods_and_checks": ["Plane-wave PAW DFT in VASP 6.6.1, as the difference of total energies with and without a core hole, corrected on a surface for the hole's periodic images. Each functional takes the same structure, which r²SCAN+rVV10 in our DFT code relaxed, mostly from a learned potential's proposal. Each element's binding energies are tied to one measured line, so the functionals' agreement on their size shows little, and it's their changes between members that test them. The runs have a frozen core, and on our test molecules r²SCAN's 2p shifts of Al, Si, P and S were on average 6 to 7% larger than all-electron PySCF's, by up to 0.6 eV, and some metals' were off by as large a share or more. A small shift whose initial- and final-state parts nearly cancel can be off by a larger one. A member with unlike atoms of an element gives the sort that its note names. Unless the quantity names an element, that atom can be of another element from one member to the next, as the one that binds comes first. Outside metals each face has its own zero, its vacuum level, so a change of binding energy between faces includes that of their potentials, and spectra wouldn't show it as it stands. Members can differ in their site and coverage, and their own records have the known errors."], "members": [{"member": "bare Ru(0001)", "note": "1s of C in BuSH, bonded to 3 H and C; counted from free BuSH's C bonded to 3 H and C; its own record has a doubt; its sort is unchecked against measurements. With a hole in every cell the work function is under 2 eV, so the species probably draws too many electrons.", "r²SCAN": -0.82, "RPBE": -0.92, "PBEsol": -0.83}, {"member": "Ru(0001), with a quarter layer of O in hcp hollows (2×2)", "note": "1s of C in BuSH, bonded to 3 H and C; counted from free BuSH's C bonded to 3 H and C; its sort is unchecked against measurements", "r²SCAN": -1.13, "RPBE": -1.26, "PBEsol": -1.18}], "agreement": {"margin": 0.1, "all methods": {"on_each_member's_sign": {"agree": 2, "disagree": 0}, "on_each_pair's_order": {"agree": 1, "disagree": 0}}, "RPBE against r²SCAN": {"on_each_member's_sign": {"agree": 2, "disagree": 0}, "on_each_pair's_order": {"agree": 1, "disagree": 0}, "mean_difference": -0.115, "mean_absolute_difference_as_percent_of_the_mean_size": 11.8, "mean_absolute_difference_in_changes_between_members_as_percent_of_their_mean_size": 9.7}, "PBEsol against r²SCAN": {"on_each_member's_sign": {"agree": 2, "disagree": 0}, "on_each_pair's_order": {"agree": 1, "disagree": 0}, "mean_difference": -0.03, "mean_absolute_difference_as_percent_of_the_mean_size": 3.1, "mean_absolute_difference_in_changes_between_members_as_percent_of_their_mean_size": 12.9}}}, {"quantity": "shift from the substrate's own line, of a surface atom that the species has changed, in eV", "methods_and_checks": ["Plane-wave PAW DFT in VASP 6.6.1, as the difference of total energies with and without a core hole, corrected on a surface for the hole's periodic images. Each functional takes the same structure, which r²SCAN+rVV10 in our DFT code relaxed, mostly from a learned potential's proposal. Each element's binding energies are tied to one measured line, so the functionals' agreement on their size shows little, and it's their changes between members that test them. The runs have a frozen core, and on our test molecules r²SCAN's 2p shifts of Al, Si, P and S were on average 6 to 7% larger than all-electron PySCF's, by up to 0.6 eV, and some metals' were off by as large a share or more. A small shift whose initial- and final-state parts nearly cancel can be off by a larger one. A member with unlike atoms of an element gives the sort that its note names. Unless the quantity names an element, that atom can be of another element from one member to the next, as the one that binds comes first. Outside metals each face has its own zero, its vacuum level, so a change of binding energy between faces includes that of their potentials, and spectra wouldn't show it as it stands. Members can differ in their site and coverage, and their own records have the known errors."], "members": [{"member": "bare Ru(0001)", "note": "3d5/2 of surface Ru bonded to 9 Ru, and to S of the species; its sort is unchecked against measurements", "r²SCAN": -0.24, "RPBE": -0.24, "PBEsol": -0.22}, {"member": "Ru(0001), with a quarter layer of O in hcp hollows (2×2)", "note": "3d5/2 of surface Ru bonded to 9 Ru, and to S of the species; its sort is unchecked against measurements", "r²SCAN": -0.35, "RPBE": -0.32, "PBEsol": -0.3}], "agreement": {"margin": 0.1, "all methods": {"on_each_member's_sign": {"agree": 2, "disagree": 0}, "on_each_pair's_order": {"agree": 0, "disagree": 0, "too_close_to_tell": 1}}, "RPBE against r²SCAN": {"on_each_member's_sign": {"agree": 2, "disagree": 0}, "on_each_pair's_order": {"agree": 0, "disagree": 0, "too_close_to_tell": 1}, "mean_difference": 0.015, "mean_absolute_difference_as_percent_of_the_mean_size": 5.1, "mean_absolute_difference_in_changes_between_members_as_percent_of_their_mean_size": 27.3}, "PBEsol against r²SCAN": {"on_each_member's_sign": {"agree": 2, "disagree": 0}, "on_each_pair's_order": {"agree": 0, "disagree": 0, "too_close_to_tell": 1}, "mean_difference": 0.035, "mean_absolute_difference_as_percent_of_the_mean_size": 11.9, "mean_absolute_difference_in_changes_between_members_as_percent_of_their_mean_size": 27.3}}}]}